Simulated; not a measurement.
{"formula": "Cs3Er2NpS6", "space_group": "C2/m", "property": "band gap", "method": {"name": "HSE06, without phonons or spin–orbit coupling", "program": "Our DFT code (and our DFT code for the ground state's spin–orbit coupling)", "known_error": "We have no test on such magnets, and in our tests on four magnetic dioxides of actinides HSE06 missed the measured gap by 0.3 eV on average."}, "notes": ["Whether the gap is direct is judged in the zone of the magnetic cell, which is twice as large as the crystal's primitive cell and folds its bands.", "Real 4f levels can lie within the gap, and absorb light below it.", "Spin–orbit coupling, which is left out, splits a partly filled f shell, and may change this gap markedly.", "The remaining notes are on the crystal's structure and ground state.", "Er is calculated as trivalent, with its 4f electrons held in the core, so their moment and levels are left out. Its PAW file is pslibrary's, regenerated with an added f projector that was set by agreement with VASP.", "A partly filled 5f shell has several states in r²SCAN, and a calculation can end in one that is up to 0.1 eV per atom above the lowest, with another gap and another ranking of the magnetic orders.", "The ground state's moments on neptunium are the spins alone, without the orbital moments that spin–orbit coupling brings. The real moments on neptunium, and their order, may be quite different, or they may vanish.", "r²SCAN puts the filled 5f levels of neptunium too high and the empty ones too low, so the real gap may be much wider than r²SCAN's.", "r²SCAN+rVV10 can choose the wrong magnetic order, or give one to a crystal that really has none."], "structure": {"cell": {"a": 7.054, "b": 12.217, "c": 8.347, "beta": 106.36}, "sites": [["Cs", "2a", 0, 0, 0], ["Cs", "4g", 0, 0.3343, 0], ["Er", "4h", 0, 0.1667, 0.5], ["Np", "2d", 0, 0.5, 0.5], ["S", "4i", 0.2179, 0, 0.6821], ["S", "8j", 0.2323, 0.3286, 0.6826]], "relaxed_in": "r²SCAN+rVV10", "starting_structure": "a calculated one from the Alexandria database"}, "values": {"band_gap_eV": 1.81, "gap_type": "indirect, but nearly direct", "least_direct_gap_eV": 1.82, "band_gap_with_spin_orbit_eV": null}, "ground_state": {"method": "r²SCAN+rVV10", "program": "Our DFT code, and our DFT code for spin–orbit coupling", "energy_above_hull_meV_per_atom": 6, "band_gap_eV": 0.93, "band_gap_with_spin_orbit_eV": 0.7, "magnetic_order_without_4f_moments": "antiferromagnetic"}, "notes_on_the_results": {"notes": ["HSE06 with spin–orbit coupling isn't set up here for magnets. The change that the coupling makes in r²SCAN+rVV10 would leave a gap of 1.58 eV, but what it does to this partly filled shell there needn't hold in HSE06.", "The remaining notes are on the crystal's structure and ground state.", "The earlier builds can't add it with PAW files that hold 4f electrons in the core. The runs started from the ground state's moments, but not from its filling of the f orbitals, and may have ended in another. The two runs' gaps are 0.73 eV with the coupling and 0.96 eV without it, and the gap that is given adds that change to the ground state's own. The run with the coupling was started afresh, and also from the state without it. The starts ended within 0.1 meV per atom of each other, and the first is given. The spins' common axis was held where it started, and another may be lower in energy."]}, "run_times": {"this_property": ["Our DFT code, HSE06 single point with band energies, 2 runs (24 atoms, 12 k-points, bands at 7 k-points, spin-polarised): 9.0 to 15 min each on 32 vCPUs (AMD EPYC).", "Our DFT code, PBEsol+U single point, 2 runs (24 atoms, 4 k-points, spin-polarised): 9 to 28 s each on 4 vCPUs (AMD EPYC).", "Our DFT code, PBEsol+U single point (24 atoms, 4 k-points, spin-polarised): 54 s on 16 vCPUs (AMD EPYC).", "Our DFT code, PBEsol+U search for the lowest filling of the orbitals (24 atoms, 4 k-points, spin-polarised, light settings): 23 s on 4 vCPUs (AMD EPYC).", "Together these used 13 vCPU-hours."]}}